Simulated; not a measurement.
{"formula": "SrAlGeF", "space_group": "P4/nmm", "property": "plasma frequency and Fermi velocity", "method": {"name": "r²SCAN", "program": "The DFT code and BoltzTraP2 26.3.1", "known_error": "In our tests on 28 metals, its plasma frequencies missed the measured ones by 13% in the median and were mostly too high, most of all in the magnets Fe and FeSn, at 1.7 and 2.6 times the measured."}, "notes": ["BoltzTraP2 interpolated the bands from 15134 irreducible k-points. The sums over the Fermi surface are at 300 K, without spin–orbit coupling. The plasma frequency is Drude's, unscreened. All electrons are taken to have one mean free path λ, which isn't calculated. Correlations that make electrons heavier are left out."], "caution": "Some of these results are doubtful; see the notes after them.", "values": {"plasma_frequency_eV": 0.89, "rms_fermi_velocity_1e5_m_per_s": 2.92, "resistivity_times_mean_free_path_1e-16_ohm_m2": 221, "lowest_plasma_frequency_eV": 0.09, "highest_plasma_frequency_eV": 1.09, "resistivity_times_mean_free_path_along_best_axis_1e-16_ohm_m2": 148, "resistivity_times_mean_free_path_along_worst_axis_1e-16_ohm_m2": null}, "structure": {"origin_choice": 2, "cell": {"a": 4.107, "c": 9.396}, "sites": [["Sr", "2c", 0.25, 0.25, 0.3519], ["Al", "2a", 0.75, 0.25, 0], ["Ge", "2c", 0.25, 0.25, 0.8327], ["F", "2b", 0.75, 0.25, 0.5]], "relaxed_in": "r²SCAN", "starting_structure": "a calculated one, made by putting other elements into a structure from the Materials Project or the Crystallography Open Database and relaxing it with the learned potential PET-OMat"}, "ground_state": {"method": "r²SCAN", "program": "dft", "energy_above_hull_meV_per_atom": 0, "magnetic_order": "none"}, "notes_on_the_results": {"notes": ["The plasma frequency is 1.09 eV in the ab plane and 0.09 along c, with a root mean square of 0.89. On their own k-mesh, these sums have 0.070 states per eV and atom at the Fermi level.", "The resistivity times λ is 148 × 10⁻¹⁶ Ω m² in the ab plane and 11000 along c, with a harmonic mean of 221. A product of over 999 isn't given as a value, since it is only rough, and the k-mesh's noise can make it far too low.", "A plasma frequency under 0.2 eV may be mostly the k-mesh's noise.", "In this method it has few carriers, whose number rests on a slight overlap of the bands, so these figures are only rough.", "The remaining notes are on the crystal's structure and ground state.", "The ground state's bands, in r²SCAN, touch or overlap only slightly, and that functional can close a real gap."]}, "run_times": {"this_property": ["r²SCAN single point with band energies, 2 runs (8 atoms, 294 k-points): 15 s (bands at 60 k-points) and 20 s (bands at 135 k-points) on 4 vCPUs (AMD EPYC).", "r²SCAN single point with band energies, 18 runs (8 atoms, 294 k-points): from 7 s (bands at 320 k-points) to 32 s (bands at 2,522 k-points) on 16 vCPUs (AMD EPYC), summing to 5.3 min.", "BoltzTraP2, band interpolation and Boltzmann transport, 5 runs (8 atoms, 4 bands): from 5 s (60 irreducible k-points) to 37 s (2,040 irreducible k-points) on 4 vCPUs (Intel Xeon), summing to 63 s.", "BoltzTraP2, band interpolation and Boltzmann transport, 2 runs (8 atoms, 4 bands): 3.0 min (5,520 irreducible k-points) and 24 min (15,134 irreducible k-points) on 32 vCPUs.", "Together these used 16 vCPU-hours."]}}